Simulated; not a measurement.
{"series": "CCH2CH2CCCH2CHC* → CCH2CH2C* + CCH2CHC* on Ir(211)", "what_changes": "the layer that covers the face", "about": "These values are gathered from the members' own records, and the series may have further members that aren't given here. A pair of members is compared in the methods that have both. The methods disagree on it if two put it in opposite orders, each by more than any stated margin, and it's otherwise too close to tell if one is within that margin. Signs are counted likewise. A percentage is null where the mean size is within the margin. Agreement between methods doesn't show that they're right.", "quantities": [{"quantity": "the top above the reactants, in eV", "methods_and_checks": ["Plane-wave PAW DFT. rev-vdW-DF2 made the structures and vibrations, from starts that learned potentials proposed, and r²SCAN+rVV10, optB88-vdW and RPBE are single points on those structures. optB88-vdW is close kin to rev-vdW-DF2, so their agreement shows little. RPBE has no dispersion, so it binds large fragments too weakly, to the slab and to each other. A star marks what is adsorbed. Energies are electronic, with no zero-point energy unless they say so. PET-MAD ran with D3 dispersion. A covered cell keeps its whole layer, and no barrier to getting through that is counted. Against 15 barriers of small molecules on Ru, Rh, Ir and NiAl, derived from measurements (three are those of functionals that match molecular beams, one of them RPBE), the mean absolute error was 0.41 eV (46% of the mean size) in rev-vdW-DF2, 0.50 (55%) in r²SCAN+rVV10, 0.35 (39%) in optB88-vdW and 0.16 (18%) in RPBE. On average rev-vdW-DF2 put the 7 from the gas 0.56 eV (77%) too low, the 5 splittings on the surface 0.29 eV (31%) too low and the 3 recombinations 0.28 eV (22%) too high. In rev-vdW-DF2, 29 differences between them of over 0.2 eV (0.87 on average) were 58% off, and 86% had the right sign. So rev-vdW-DF2 missed our pass mark (0.2 eV and 25%, with differences under 50% off and 85% right in sign). RPBE met it. Trends between faces are barely tested. No measured case had a halogen, a precursor or a large ligand, or was on Mo or a silicide. That check is of clean faces. Among spectators only two values were checked, water's binding among O on Ru and CO's barrier to burning among O on Rh (with 0.44 of a layer, against the measured 0.5), and the mean absolute error was 0.18 eV (20% of the mean size) in rev-vdW-DF2, 0.33 (37%) in r²SCAN+rVV10, 0.18 (21%) in optB88-vdW and 0.27 (30%) in RPBE. These are too few for a pass."], "members": [{"member": "none", "rev-vdW-DF2": 1.37, "r²SCAN+rVV10": 1.38, "optB88-vdW": 1.46, "RPBE": 1.69}, {"member": "O*, 4 in the cell, or 3.7 a nm²", "note": "Its own record lists doubts. ", "rev-vdW-DF2": 0.91, "r²SCAN+rVV10": 0.91, "optB88-vdW": 0.99, "RPBE": 1.02}], "agreement": {"margin": 0.05, "all methods but RPBE": {"on_each_member's_sign": {"agree": 2, "disagree": 0}, "on_each_pair's_order": {"agree": 1, "disagree": 0}}, "all methods": {"on_each_member's_sign": {"agree": 2, "disagree": 0}, "on_each_pair's_order": {"agree": 1, "disagree": 0}}, "r²SCAN+rVV10 against rev-vdW-DF2": {"on_each_member's_sign": {"agree": 2, "disagree": 0}, "on_each_pair's_order": {"agree": 1, "disagree": 0}, "mean_difference": 0.005, "mean_absolute_difference_as_percent_of_the_mean_size": 0.4, "mean_absolute_difference_in_changes_between_members_as_percent_of_their_mean_size": 2.2}, "optB88-vdW against rev-vdW-DF2": {"on_each_member's_sign": {"agree": 2, "disagree": 0}, "on_each_pair's_order": {"agree": 1, "disagree": 0}, "mean_difference": 0.085, "mean_absolute_difference_as_percent_of_the_mean_size": 7.5, "mean_absolute_difference_in_changes_between_members_as_percent_of_their_mean_size": 2.2}, "RPBE against rev-vdW-DF2": {"on_each_member's_sign": {"agree": 2, "disagree": 0}, "on_each_pair's_order": {"agree": 1, "disagree": 0}, "mean_difference": 0.215, "mean_absolute_difference_as_percent_of_the_mean_size": 18.9, "mean_absolute_difference_in_changes_between_members_as_percent_of_their_mean_size": 45.7}}}]}